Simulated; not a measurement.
{"formula": "La4Pd3Sn", "space_group": "Pmm2", "property": "optical response and colour of a metal", "method": {"name": "r²SCAN", "program": "dft", "known_error": "In our tests on 21 metals, its reflectance near 633 nm missed the measured one by 4 percentage points in the median, but by 19 to 28 in copper, TiN and AuAl₂, and in an earlier test by 38 in VN."}, "notes": ["The spectrum is that of independent particles, without local fields or spin–orbit coupling. The free electrons' damping isn't calculated, but taken as 0.1 eV. The transitions between bands are smeared by 0.1 eV, and their lifetimes, which would smooth peaks and dips, are left out.", "A reflectance is a flat surface's at normal incidence, and the colour is that of its mirror reflection in daylight. They and ε are means over polarisations. The film is free-standing and has that mean ε, and the sunlight is AM1.5G. The sphere is far smaller than the wavelength, and a value for a range is a mean over photon energy.", "r²SCAN misplaces the f levels of La, so the transitions from or to them are unreliable.", "The lowest plasmon is taken as the first energy at which ε₁ rises through zero with an ε₂ under 2, or under 5 if that zero is sharp. The strongest peak of energy loss can lie far higher. Over 8 eV ε₁ often grazes zero, so the plasmon can be many eV wide, and another zero could have counted. Its energy hasn't been tested against measurement."], "structure": {"cell": {"a": 4.215, "b": 4.647, "c": 11.208}, "sites": [["La", "1a", 0, 0, 0], ["La", "1b", 0, 0.5, 0.2943], ["La", "1c", 0.5, 0, 0.5106], ["La", "1d", 0.5, 0.5, 0.7669], ["Pd", "1a", 0, 0, 0.7241], ["Pd", "1b", 0, 0.5, 0.5607], ["Pd", "1c", 0.5, 0, 0.2352], ["Sn", "1d", 0.5, 0.5, 0.0679]], "relaxed_in": "r²SCAN", "starting_structure": "a calculated one from the Alexandria database"}, "values": {"unscreened_plasma_energy_of_free_electrons_eV": 2.84, "least_unscreened_plasma_energy_over_polarisations_eV": 1.59, "polarisation_of_plasmon_and_onset": "along b", "lowest_plasmon_eV": 11.17, "interband_onset_eV": null, "reflectance_percent": {"450 nm": 44, "550 nm": 49, "633 nm": 50, "650 nm": 52}, "permittivity_at_633_nm": {"ε1": -1.4, "ε2": 15}, "interband_ε2": {"0.5 eV": 44, "0.75 eV": 37, "1 eV": 29, "1.25 eV": 25, "1.5 eV": 25, "2 eV": 15, "3 eV": 11, "5 eV": 7.4}, "plasmonic_quality_−ε1/ε2_at_633_nm": 0.09, "colour_CIELAB": {"L*": 75, "a*": 0, "b*": 5, "C*": 5}, "sunlight_absorbed_by_an_opaque_piece_percent": 46, "daylight_through_a_10_nm_film_percent": 31, "width_of_hyperbolic_range_eV": 0.0, "absorption_of_a_small_sphere_in_water_um2_per_um3": {"400 to 700 nm": 19, "700 to 1350 nm": 6.0}, "mean_interband_ε2_from_800_to_2500_nm": 31}, "ground_state": {"method": "r²SCAN", "program": "dft", "energy_above_hull_meV_per_atom": 54, "magnetic_order": "none"}, "notes_on_the_results": {"notes": ["The free electrons' plasma energy is 2.84 eV (3.0 along a, 3.5 along b and 1.6 along c). The plasmon is given for light polarised along b, where the crystal conducts best. That polarisation's ε₁ first rises through zero at 2.03 eV, but with an ε₂ of 12 that is too damped to count as a plasmon. The lowest zero that is sharp, or has little loss, is the plasmon at 11.17 eV.", "For light polarised along b, the ε₂ of the transitions between bands is already over 1 at 0.3 eV, the lowest energy that is looked at, so no onset is given. A clear window, in which it stays under 1 just above the plasmon, is looked for only where the plasmon lies under 5 eV.", "At 633 nm, by axis, ε is 0.19 + 13i along a, −0.73 + 12i along b and −3.6 + 21i along c. Depending on the polarisation, it reflects 47% along a, 46% along b and 58% along c, a contrast of 11 points by the unrounded values.", "The absorption of a small sphere of it in water has no strong, clear peak between 0.5 and 5 eV, but rises to 65 μm² per μm³ by 5 eV. The sphere's plasmon needs ε₁ near −3.5 and a small ε₂.", "From 1.95 eV to 3.93 eV, ε₁ is negative for one polarisation and positive for another, and that is the widest of several such stretches. But to count as hyperbolic it has to be larger in size than ε₂ in both, and no such range is 0.05 eV wide. Within that stretch it comes nearest at 3.40 eV, where ε is 2.1 + 11i along a, 1.4 + 11i along b and −1.8 + 10i along c."]}, "run_times": {"this_property": ["r²SCAN single point with independent-particle optics (8 atoms, 288 k-points, 144-point k-mesh for the optics, 182 bands, k·p interpolation between the k-points): 2.9 min on 4 vCPUs (AMD EPYC)."]}}